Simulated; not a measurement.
{"formula": "Na2Cr2US6", "space_group": "C2/m", "property": "effective masses", "method": {"name": "r²SCAN without spin–orbit coupling or phonons, as the bare bands' conductivity masses, averaged over each edge's carriers at 300 K", "program": "The DFT code and BoltzTraP2 26.3.1", "known_error": "We have no test on magnets or on bands as narrow as its holes', whose masses depend strongly on the functional, and whose real carriers often hop as small polarons."}, "notes": ["A carrier's mass is the harmonic mean over directions.", "The distance to the next band is the least at one k-point, among the states within 0.1 eV of the edge.", "A density-of-states mass is that of one band with both spins which would hold as many carriers.", "The moments are held in their order, which a real crystal may have lost at 300 K. Another order, even of nearly the same energy, can halve or double a heavy mass.", "In reality an actinide's 5f bands are much changed by spin–orbit coupling and by correlation, which are left out, so the figures for any edge that is made of them are only a rough guide.", "Coordinates of k are in the reciprocal axes of the conventional cell.", "The remaining notes are on the crystal's structure and ground state.", "A partly filled 5f shell has several states in r²SCAN, and a calculation can end in one that is up to 0.1 eV per atom above the lowest, with another gap and another ranking of the magnetic orders.", "The ground state's moments on uranium are the spins alone, without the orbital moments that spin–orbit coupling brings. The real moments on uranium, and their order, may be quite different, or they may vanish.", "r²SCAN puts the filled 5f levels of uranium too high and the empty ones too low, so the real gap may be much wider than r²SCAN's.", "The ground state's two gaps alone don't show whether spin–orbit coupling has inverted the bands.", "r²SCAN can choose the wrong magnetic order, or give one to a crystal that really has none."], "caution": "Some of these results are doubtful; see the notes after them.", "values": {"electron_mass_mₑ": 1.2, "electron_masses_by_direction_mₑ": {"along b": 0.82, "along a": 0.88, "normal to the ab plane": 5.6}, "electron_density_of_states_mass_mₑ": 1.4, "effective_density_of_conduction_states_at_300_K_per_cm3": 4.3e+19, "conduction_bottom_at": "near k = (0.63, 0, −0.17)", "distance_to_the_next_conduction_band_of_its_spin_eV": 0.48, "distance_to_the_conduction_bottom_of_the_other_spin_eV": 0.9, "hole_mass_mₑ": 3.8, "hole_masses_by_direction_mₑ": {"at 3° from a": 1.6, "along b": 11, "at 3° from the normal to the ab plane": 11}, "hole_density_of_states_mass_mₑ": 3.5, "effective_density_of_valence_states_at_300_K_per_cm3": 1.6e+20, "valence_top_at": "near k = (0.52, 0.01, −0.18)", "distance_to_the_next_valence_band_of_its_spin_eV": 0.06, "distance_to_the_valence_top_of_the_other_spin_eV": 1.37}, "structure": {"cell": {"a": 6.244, "b": 11.103, "c": 7.03, "beta": 107.1}, "sites": [["Na", "4g", 0, 0.1622, 0], ["Cr", "4h", 0, 0.3333, 0.5], ["U", "2c", 0, 0, 0.5], ["S", "4i", 0.293, 0, 0.2905], ["S", "8j", 0.2447, 0.1822, 0.7064]], "relaxed_in": "r²SCAN", "starting_structure": "a calculated one from the Alexandria database"}, "ground_state": {"method": "r²SCAN", "program": "dft", "energy_above_hull_meV_per_atom": 21, "magnetic_order": "ferromagnetic", "kind_of_order_is_decided_in_this_method": false}, "notes_on_the_results": {"notes": ["HSE06 puts the conduction bottom near k = (0.67, 0, −0.33), so the electrons' masses may differ from these.", "The gap of these bands, 0.26 eV, is well under HSE06's, 1.75, so their edges may be other states than the real ones, or have other shapes.", "The real crystal may be a metal, without these band edges.", "The remaining notes are on the crystal's structure and ground state.", "The magnetic order is undecided, since the lowest states are too close to rank with confidence.", "The gap depends on the order: in r²SCAN and on the same k-points, another state, with opposed spins and no net moment, has a gap that is 0.07 eV wider."]}, "run_times": {"this_property": ["r²SCAN single point with band energies, 6 runs (11 atoms, 192 k-points, spin-polarised): from 14 s (bands at 2 k-points) to 42 s (bands at 320 k-points) on 16 vCPUs, summing to 3.0 min.", "BoltzTraP2, band interpolation and Boltzmann transport (11 atoms, 3 bands, 568 irreducible k-points): 5 s on 4 vCPUs (Intel Xeon).", "Together these used 48 vCPU-minutes."]}}